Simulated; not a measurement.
{"title": "Mo dissolved in θ-TaN", "series": ["Guests in θ-TaN, between the sites", "Guests in θ-TaN, on the Ta site", "Mo in conducting nitrides, between the sites", "Mo in conducting nitrides, on a metal's site"], "method": "Plane-wave PAW DFT in our DFT code, in a neutral periodic cell of the ideal crystal, of fixed size, at 0 K, with no zero-point energy or spin–orbit coupling. The learned potential PET-OMat-S 1.0 proposed starting structures, and gives none of the values. r²SCAN relaxed them with quicker settings: a 2×2×2 k-mesh, a smearing of 0.2 eV, coarser grids, larger cores for a host's late metals, and plane waves that fade out around 390 eV. r²SCAN's energies are single points at those structures, on a 6×6×6 mesh (interpolated from a coarser one) with that cutoff at 510 eV and a search for lower electronic and magnetic states, and are extrapolated from a smearing of 0.1 eV to none. PBEsol, RPBE and optB86b-vdW gave single points on the coarse mesh, with spin only where r²SCAN has moments and with those structures stretched to each one's own lattice, and take r²SCAN's correction for the mesh. Tantalum has 13 valence electrons.", "definitions": "A solution energy is that of putting one guest atom in the crystal, and is positive where that costs energy. The guest comes from body-centred cubic Mo. A removed host atom goes to a reservoir at either of two limits. Each is where the host meets that pure element (body-centred cubic Ta; N₂ gas) or, if that comes first, where the other element's vacancies cost nothing. Each method has its own limits, which are named as in r²SCAN. These are outer bounds, which ignore antisites, the host's other compounds and any that the guest would form. A relaxation volume is by how much the defect would swell the crystal at a fixed shape (which the bulk modulus also assumes), from the cell's pressure. The strain energy is roughly what that swelling would take off the solution energy, and hasn't been taken off. A route's highest saddle includes the making of any vacancy, and so is its activation energy in equilibrium, along its easiest direction. Routes and sites that aren't listed aren't compared, and may be lower.", "known_errors": "These solution energies haven't been checked against measurements. Interstitials' barriers in compounds haven't been checked against measurements. In compounds, activation energies were on average 51% off the measured ones, and 9 of 10 were too high. That misses our mark for the values. In tests, a final mesh 1.6 times as dense moved 9 solution energies by 0.03 eV on average (0.9% of their size, and 0.06 eV at most). Cells of twice the size moved 15 solution energies by 0.05 eV on average (1.4% of their size, and 0.19 eV at most). VASP in our DFT code's place moved 9 solution energies by 0.01 eV on average (0.3% of their size, and 0.03 eV at most).", "doubts": ["Some of these results are doubtful; see the notes after them."], "host": {"name": "θ-TaN", "structure": "WC type", "space_group": "P-6m2 (187)", "r²SCAN lattice constants, Å": [2.936, 2.936, 2.885], "r²SCAN bulk modulus, GPa": 357, "supercell": "128 sites, at least 11.54 Å from their images", "formation energy, eV per atom": {"r²SCAN": -1.33, "PBEsol": -1.33, "RPBE": -0.94, "optB86b-vdW": -1.33}, "r²SCAN mean Bader charges, e": {"Ta": 1.66, "N": -1.66}, "r²SCAN chemical potentials, in eV from the pure elements'": {"Ta-rich": {"Ta": 0.0, "N": -2.65}, "N-rich": {"Ta": -2.65, "N": 0.0}}}, "sites": {"on the Ta site": {"solution energy, eV": {"against pure Ta": {"r²SCAN": 1.52, "PBEsol": 1.35, "RPBE": 1.38, "optB86b-vdW": 1.38}, "Ta-rich": {"r²SCAN": 1.52, "PBEsol": 1.35, "RPBE": 1.38, "optB86b-vdW": 1.38}, "N-rich": {"r²SCAN": -1.14, "PBEsol": -1.31, "RPBE": -0.51, "optB86b-vdW": -1.29}}, "agreement": "r²SCAN, PBEsol, RPBE and optB86b-vdW put its value against pure Ta from 1.35 to 1.52 eV, a spread of 11% of r²SCAN's value.", "in r²SCAN": {"guest's nearest atoms' distances, Å": {"N": [2.22, 2.22, 2.22, 2.22, 2.22, 2.22], "Ta": [2.87, 2.87]}, "guest's Bader charge, e": 1.12, "guest's Bader volume, Å³": 12.4, "guest's moment, μB": 0.0, "relaxation volume, Å³": -1.7, "those distances in the perfect crystal, Å": {"N": [2.23, 2.23, 2.23, 2.23, 2.23, 2.23], "Ta": [2.88, 2.88]}, "guest's distance from the site, Å": 0.0, "largest move of a host atom, Å": 0.01, "strain energy of the fixed cell, eV": 0.0, "atoms around the guest (x y z from it, Å)": "N 0.00 1.70 1.43; N 0.00 1.70 -1.43; N 1.47 -0.85 1.43; N -1.47 -0.85 -1.43; N 1.47 -0.85 -1.43; N -1.47 -0.85 1.43; Ta 0.00 0.00 2.87; Ta 0.00 0.00 -2.87; Ta 1.46 2.54 0.00; Ta -1.47 -2.53 0.00; Ta 1.47 -2.53 0.00; Ta -1.46 2.54 0.00; Ta 2.93 -0.01 0.00; Ta -2.93 -0.01 0.00"}}, "added, as an interstitial": {"solution energy, eV": {"r²SCAN": 13.78, "PBEsol": 13.39, "RPBE": 12.63, "optB86b-vdW": 13.24}, "agreement": "r²SCAN, PBEsol, RPBE and optB86b-vdW put it from 12.63 to 13.78 eV, a spread of 8% of r²SCAN's value.", "in r²SCAN": {"form": "The guest lies off the sites, 0.94 Å from the nearest. Empty or shared sites: Ta (0.9 Å from the guest), Ta (3.8 Å from the guest). An atom of Ta (2.3 Å from the guest) lies off the sites, 1.99 Å from an atom of N. An atom of Ta (4.7 Å from the guest) lies off the sites, 1.93 Å from an atom of N.", "guest's nearest atoms' distances, Å": {"N": [2.0, 2.02, 2.22], "Ta": [2.23, 2.34]}, "guest's Bader charge, e": 0.45, "guest's Bader volume, Å³": 13.5, "guest's moment, μB": 0.0, "relaxation volume, Å³": 29.0, "atoms around the guest (x y z from it, Å)": "N -1.79 -0.75 -0.49; N 1.82 -0.72 -0.53; N 0.03 2.12 -0.69; Ta 0.07 0.51 -2.17; Ta 0.03 0.30 2.32; Ta -1.50 -2.29 0.91; Ta 1.55 -2.28 0.88; N -1.72 -0.71 2.35; N 1.79 -0.73 2.33; Ta -2.96 0.24 0.92; Ta 3.02 0.24 0.89; N 0.02 -3.13 -0.55; N 0.03 2.28 2.33; Ta -1.42 2.81 0.86; Ta 1.48 2.82 0.86; Ta -1.48 -2.25 -1.96; Ta 1.52 -2.23 -1.99", "strain energy of the fixed cell, eV": 0.68}}}, "compared": {"Ta-rich": {"lowest of these sites": {"r²SCAN": "Ta site", "PBEsol": "Ta site", "RPBE": "Ta site", "optB86b-vdW": "Ta site"}, "each route's highest saddle over the guest on its lowest site, eV": {"as an interstitial": {"r²SCAN": 14.45, "PBEsol": 14.09, "RPBE": 13.51, "optB86b-vdW": 13.88}, "by Ta vacancies": {"r²SCAN": 7.12, "PBEsol": 7.22, "RPBE": 6.21, "optB86b-vdW": 7.09}}, "lowest of these routes": {"r²SCAN": "by Ta vacancies", "PBEsol": "by Ta vacancies", "RPBE": "by Ta vacancies", "optB86b-vdW": "by Ta vacancies"}}, "N-rich": {"lowest of these sites": {"r²SCAN": "Ta site", "PBEsol": "Ta site", "RPBE": "Ta site", "optB86b-vdW": "Ta site"}, "each route's highest saddle over the guest on its lowest site, eV": {"as an interstitial": {"r²SCAN": 17.1, "PBEsol": 16.75, "RPBE": 15.4, "optB86b-vdW": 16.55}, "by Ta vacancies": {"r²SCAN": 4.46, "PBEsol": 4.55, "RPBE": 4.32, "optB86b-vdW": 4.42}}, "lowest of these routes": {"r²SCAN": "by Ta vacancies", "PBEsol": "by Ta vacancies", "RPBE": "by Ta vacancies", "optB86b-vdW": "by Ta vacancies"}}}, "notes_on_the_results": {"doubts": ["The route as an interstitial has doubts, which its own record lists."]}, "run_times": ["r²SCAN relaxation of the perfect supercell, in our DFT code (128 atoms): 56 s on 16 vCPUs (AMD EPYC).", "r²SCAN single points at the full cutoff, on the fine mesh with a search for lower electronic states, and on the coarse mesh, in our DFT code, 2 runs (128 atoms): 532 to 765 s each on 16 vCPUs (AMD EPYC).", "single points in PBEsol, RPBE, optB86b-vdW, in our DFT code, 3 runs (128 to 129 atoms): 117 to 1,203 s each on 8 vCPUs (AMD EPYC, Intel Xeon).", "relaxations of a reference crystal or molecule in each functional, in our DFT code, 8 runs (1 to 2 atoms): 5 to 23 s each on 8 vCPUs (AMD EPYC).", "a search for single sites' forms with the learned potential PET-OMat-S 1.0, which only proposes structures (128 atoms): 57 s on 4 vCPUs (AMD EPYC).", "r²SCAN relaxations of one site, in our DFT code (128 atoms): 238 s on 8 vCPUs (AMD EPYC).", "a search for forms and paths with the learned potential PET-OMat-S 1.0, which only proposes structures, 2 runs (129 atoms): 4,771 to 6,946 s each on 8 vCPUs (AMD EPYC).", "a stretch of the search for the lowest path, which is many r²SCAN relaxations and elastic bands, in our DFT code, 11 runs (129 atoms): 6 to 5,032 s each on 16 vCPUs (AMD EPYC, Intel Xeon).", "r²SCAN single points at the full cutoff, on the fine mesh with a search for lower electronic states, and on the coarse mesh, in our DFT code, 3 runs (129 atoms): 668 to 1,224 s each on 32 vCPUs (AMD EPYC 9755, Intel Xeon).", "single points in HSE06, in our DFT code (129 atoms): 4,271 s on 32 vCPUs (Intel Xeon)."]}